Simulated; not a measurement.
{"formula": "C24H26N4O14", "space_group": "P-1", "property": "relaxed structure and formation energy", "method": {"name": "r²SCAN+rVV10", "program": "dft", "known_error": "On molecular and organic crystals with hydrogen in our tests, none with a Hubbard U, it put 14 formation energies 0.1 eV per atom below their measured enthalpies, and made volumes 5% too small, on average. Its competing phases and elements may have used any of our builds. Put on one zero, their energies agreed within 0.13 meV per atom in nine of ten, but about one magnetic run in fifty ended in another state."}, "notes": ["The hull is built from a list of measured and predicted phases of these elements, in the same method. Most of those were relaxed by a learned potential and then loosely by DFT, which in a few left the potential's cell as it was.", "The formation energy leaves out zero-point energy, which matters with so much hydrogen.", "The cohesive energy is relative to free atoms, and not to free molecules.", "An organic compound can lie far above the hull and still keep, since its bonds change only over high barriers.", "The groups are judged by their atoms' distances, and leave out bonds to metals.", "A label such as C1 counts that element's sites, in the structure's order.", "The formation energy is relative to graphite, H₂ molecules, O₂ molecules and N₂ molecules.", "Our list of phases has no other structure of this formula, so none was compared.", "In a crystal of molecules, the gap in r²SCAN+rVV10 was typically 35 to 45% narrower than by G₀W₀ in our tests."], "structure": {"cell": {"a": 7.717, "b": 8.16, "c": 10.713, "alpha": 92.61, "beta": 70.8, "gamma": 83.03}, "sites": [["C", "2i", 0.0602, 0.174, 0.1153], ["C", "2i", 0.04, 0.1207, 0.7921], ["C", "2i", 0.0651, 0.1435, 0.4618], ["C", "2i", 0.1261, 0.8643, 0.4916], ["C", "2i", 0.145, 0.9026, 0.1716], ["C", "2i", 0.125, 0.8506, 0.8499], ["C", "2i", 0.1403, 0.2993, 0.4195], ["C", "2i", 0.1944, 0.0526, 0.1276], ["C", "2i", 0.1794, -0.0013, 0.7988], ["C", "2i", 0.2672, 0.7158, 0.4763], ["C", "2i", 0.2618, 0.7213, 0.8742], ["C", "2i", 0.3813, 0.0213, 0.7518], ["H", "2i", 0.0752, 0.358, 0.3534], ["H", "2i", 0.0978, 0.2907, 0.0786], ["H", "2i", 0.2354, 0.6503, 0.5661], ["H", "2i", 0.247, 0.8043, 0.1798], ["H", "2i", 0.2897, 0.276, 0.369], ["H", "2i", 0.1106, 0.3886, 0.5058], ["H", "2i", 0.2828, 0.5111, 0.9491], ["H", "2i", 0.3371, 0.0732, 0.1031], ["H", "2i", 0.2679, 0.6282, 0.3955], ["H", "2i", 0.4049, 0.7508, 0.4539], ["H", "2i", 0.4197, 0.2645, 0.9205], ["H", "2i", 0.3938, 0.0224, 0.4029], ["H", "2i", 0.4544, 0.3557, 0.0421], ["O", "2i", 0.043, 0.6096, 0.2464], ["O", "2i", 0.1857, 0.5978, 0.9331], ["O", "2i", 0.2494, 0.297, 0.6954], ["O", "2i", 0.4176, 0.3728, 0.9643], ["O", "2i", 0.4267, 0.7346, 0.8457], ["O", "2i", 0.453, 0.0893, 0.8221], ["O", "2i", 0.4657, 0.9591, 0.6302], ["N", "2i", 0.0855, 0.2807, 0.744], ["N", "2i", 0.1852, 0.008, 0.4555]], "relaxed_in": "r²SCAN+rVV10", "before_relaxation": {"source": "a measured one from the Crystallography Open Database", "space_group": "P-1", "cell": {"a": 7.857, "b": 8.371, "c": 11.144, "alpha": 88.28, "beta": 72.16, "gamma": 84.65}, "sites": [["C", "2i", 0.0459, 0.1529, 0.1107], ["C", "2i", 0.0651, 0.132, 0.7812], ["C", "2i", 0.0717, 0.1368, 0.4491], ["C", "2i", 0.1138, 0.8686, 0.5031], ["C", "2i", 0.1163, 0.8904, 0.1803], ["C", "2i", 0.1361, 0.8701, 0.8515], ["C", "2i", 0.1584, 0.2846, 0.3918], ["C", "2i", 0.1715, 0.0339, 0.1267], ["C", "2i", 0.1961, 0.0144, 0.795], ["C", "2i", 0.2452, 0.7264, 0.5029], ["C", "2i", 0.2663, 0.7412, 0.8776], ["C", "2i", 0.3947, 0.038, 0.7487], ["H", "2i", 0.0673, 0.37, 0.3932], ["H", "2i", 0.0836, 0.2499, 0.0741], ["H", "2i", 0.1813, 0.6364, 0.541], ["H", "2i", 0.1997, 0.8089, 0.1906], ["H", "2i", 0.23, 0.2628, 0.3062], ["H", "2i", 0.2334, 0.3157, 0.4392], ["H", "2i", 0.2666, 0.5413, 0.9308], ["H", "2i", 0.2927, 0.051, 0.1014], ["H", "2i", 0.3152, 0.7004, 0.4177], ["H", "2i", 0.3232, 0.7515, 0.5499], ["H", "2i", 0.418, 0.295, 0.919], ["H", "2i", 0.4226, 0.014, 0.3838], ["H", "2i", 0.443, 0.354, 0.02], ["O", "2i", 0.0004, 0.6099, 0.2763], ["O", "2i", 0.1913, 0.6091, 0.9185], ["O", "2i", 0.2728, 0.3018, 0.6674], ["O", "2i", 0.3981, 0.3724, 0.962], ["O", "2i", 0.4195, 0.7602, 0.8669], ["O", "2i", 0.468, 0.1096, 0.8083], ["O", "2i", 0.4701, 0.9726, 0.6393], ["N", "2i", 0.1175, 0.2861, 0.7216], ["N", "2i", 0.1812, 0.0053, 0.4534]]}}, "values": {"formation_energy_eV_per_atom": -0.397, "energy_above_hull_meV_per_atom": 277, "cohesive_energy_eV_per_atom": 4.88, "band_gap_eV": 2.8, "gap_is_direct": false, "least_direct_gap_eV": 2.82, "density_g_per_cm3": 1.57, "volume_Å3_per_atom": 9.26, "magnetic_order": "none", "covalent_groups_of_non_metals_per_formula_unit": {"C8H5NO6": 2, "C8H12N2": 1, "H2O": 2}, "dimensions_of_bonding": 0, "is_polar": false, "nearest_neighbours_Å": {"H–O": 0.98, "C–H": 1.08, "C–O": 1.22, "O–N": 1.23, "C–N": 1.34, "C–C": 1.38}, "neighbours": {"C1, C5 and C8": "1 H at 1.08 Å and 2 C at 1.38 to 1.40 Å (C–C–C 119 to 121°)", "C2, C3 and C4": "2 C at 1.39 to 1.49 Å and 1 N at 1.34 to 1.47 Å", "C6 and C9": "3 C at 1.40 to 1.51 Å", "C7 and C10": "3 H at 1.09 to 1.10 Å and 1 C at 1.49 Å", "C11 and C12": "2 O at 1.22 to 1.31 Å (124 to 125° apart) and 1 C at 1.49 to 1.51 Å", "H1, H2, H3, H4, H5, H6, H8, H9 and H10": "1 C at 1.08 to 1.10 Å", "H7": "1 O at 1.03 Å, facing 1 O at 1.49 Å (O–H···O 174°)", "H11": "1 O at 0.98 Å, facing 1 O at 1.68 Å (O–H···O 170°)", "H12": "1 O at 1.06 Å, facing 1 N at 1.54 Å (O–H···N 176°)", "H13": "1 O at 0.98 Å, facing 1 O at 1.86 Å (O–H···O 161°)", "O1 and O3": "1 N at 1.23 Å", "O2 and O7": "1 H at 1.03 to 1.06 Å and 1 C at 1.30 to 1.31 Å", "O4": "2 H at 0.98 Å (109° apart)", "O5 and O6": "1 C at 1.22 to 1.23 Å", "N1": "2 O at 1.23 Å (124° apart) and 1 C at 1.47 Å", "N2": "2 C at 1.34 Å (121° apart)"}, "lowest_mixture_of_other_formulas": [{"formula": "C", "share_of_atoms": 0.301}, {"formula": "NH4HCO3", "space_group": "Pccn", "share_of_atoms": 0.294, "formation_energy_eV_per_atom": -0.965, "structure_is_from": "the Materials Project"}, {"formula": "(NH4)4(CO3)(HCO3)2·H2O", "space_group": "Fmm2", "share_of_atoms": 0.272, "formation_energy_eV_per_atom": -0.915, "structure_is_from": "the Materials Project"}, {"formula": "H2O", "space_group": "R-3", "share_of_atoms": 0.132, "formation_energy_eV_per_atom": -1.067, "structure_is_from": "the Materials Project"}], "energy_above_that_mixture_meV_per_atom": 277}, "measured": ["The calculation began from the structure of COD 7215857 (Wang et al., CrystEngComm, 2014, doi:10.1039/C4CE00749B)."], "notes_on_the_results": {"notes": ["DFT reaches this structure both by itself and after a learned potential has taken the relaxation's first steps. No distortion of lower symmetry was looked for, except any that an order of spins or orbitals brings, so the crystal may be unstable against one.", "Its volume ends 9% smaller than in the measured structure from which it began. The calculation leaves out thermal and zero-point expansion.", "The strongest bonds, judged by their lengths, form separate C₈H₁₂N₂, C₈H₅O₆N and H₂O groups, and the shortest contact between those is H–O at 1.49 Å. Between atoms other than H it is O–O at 2.52 Å.", "No moments survive from a start with parallel spins.", "The band gap is indirect, from the zone-boundary point k = (0.5, 0.5, 0) to the zone-boundary point k = (0.5, 0, 0.5). The least direct gap lies at the zone-boundary point k = (0.5, 0, 0.5). Here k is in the reciprocal axes of the conventional cell."]}, "run_times": {"relaxation_and_ground_state": ["The learned potential PET-MAD, first guess at the structure, which DFT may not use (68 atoms): 1.8 min on 4 vCPUs (AMD EPYC).", "r²SCAN+rVV10 single point, 2 runs (68 atoms, spin-polarised): 12 s (12 k-points) and 16 s (18 k-points) on 16 vCPUs (Intel Xeon).", "r²SCAN+rVV10 relaxation, 5 runs (68 atoms): from 11 s (18 k-points, 2 steps) to 53 s (12 k-points, 20 steps) on 16 vCPUs (Intel Xeon), summing to 2.9 min.", "r²SCAN+rVV10 single point with band energies, 3 runs (68 atoms, 18 k-points): from 19 s (bands at 15 k-points) to 42 s (bands at 52 k-points) on 16 vCPUs (Intel Xeon), summing to 91 s.", "Together these used 86 vCPU-minutes."]}}